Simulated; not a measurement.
{"formula": "CaCoRhGe2", "space_group": "I-4m2", "property": "electric field gradients and quadrupole couplings", "method": {"name": "r²SCAN", "program": "dft", "known_error": "In our tests on 74 crystals, none a known magnet or with a U, 83 quadrupole couplings lay typically 10% from the measured ones, but small ones can be far off, and in four salts with nearly degenerate d orbitals Fe's Mössbauer splittings were mostly 1.6 to 3 times too large."}, "notes": ["The gradients are for atoms at rest. Vzz is the tensor's principal value of largest size. A coupling is the size of eQVzz/h, for the isotope's tabulated quadrupole moment Q (Stone, IAEA, INDC(NDS)-0833, 2021).", "The gradients are those of the magnetic state, whose order, uneven filling of the orbitals or slight distortion can give a site a gradient or an asymmetry that the structure's symmetry forbids. Where it makes a site's atoms differ, the largest is given. An NQR line leaves out the hyperfine field of that order, which would split it.", "The remaining notes are on the crystal's structure and ground state.", "r²SCAN puts the magnetic metals Cr, Fe and Co too low in energy beside many of their compounds, so one that has been made can seem unstable, most of all where that element is among its competing phases."], "caution": "Some of these results are doubtful; see the notes after them.", "values": {"sites": {"Ca": {"Vzz_1e21_V_per_m2": -1.76, "asymmetry": 0.0, "isotope": "43Ca", "quadrupole_coupling_size_MHz": 1.74, "highest_NQR_line_MHz": 0.372}, "Co": {"Vzz_1e21_V_per_m2": -2.35, "asymmetry": 0.08, "Vzz_axis": "along c", "isotope": "59Co", "quadrupole_coupling_size_MHz": 23.8, "highest_NQR_line_MHz": 5.11}, "Rh": {"Vzz_1e21_V_per_m2": -0.32, "asymmetry": 0.32}, "Ge": {"Vzz_1e21_V_per_m2": 6.07, "asymmetry": 0.17, "isotope": "73Ge", "quadrupole_coupling_size_MHz": 28.8, "highest_NQR_line_MHz": 4.78}}}, "structure": {"cell": {"a": 4.047, "c": 10.379}, "sites": [["Ca", "2a", 0, 0, 0], ["Co", "2c", 0, 0.5, 0.25], ["Rh", "2d", 0, 0.5, 0.75], ["Ge", "4e", 0, 0, 0.3719]], "relaxed_in": "r²SCAN", "starting_structure": "a calculated one from the Open Quantum Materials Database"}, "ground_state": {"method": "r²SCAN", "program": "dft", "energy_above_hull_meV_per_atom": 24, "magnetic_order": "antiferromagnetic", "kind_of_order_is_decided_in_this_method": false}, "notes_on_the_results": {"notes": ["By Löwdin's projections, Co's d orbitals hold 7.97 electrons, and dxy + dx²−y² − (dxz + dyz)/2 − dz² is −0.17, with z along the axis of Vzz. These counts move charge from anions to cations, so they compare only between sites with like neighbours, and to about 0.03 electron. A positive imbalance makes Vzz more positive, but uneven p orbitals, which aren't counted, often outweigh it.", "At Ca, Rh and Ge, a coarser mesh of k-points may change the gradient by up to a quarter, or by 0.04 × 10²¹ V/m² where it is small.", "The remaining notes are on the crystal's structure and ground state.", "The magnetic order is undecided, since the lowest states are too close to rank with confidence. Only some starts reach its moments, and DFT often gives such a metal moments that the real one lacks, so this one's may not be real."]}, "run_times": {"this_property": ["r²SCAN single point with electric field gradients, 2 runs (10 atoms, spin-polarised): 1.9 min (1,152 k-points) and 3.9 min (2,304 k-points) on 16 vCPUs (AMD EPYC).", "r²SCAN single point (10 atoms, 576 k-points, spin-polarised): 72 s on 16 vCPUs (AMD EPYC).", "Together these used 1.9 vCPU-hours."]}}